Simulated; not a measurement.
{"formula": "Cu4MgGa2Al2O4(AsO4)4", "space_group": "P1", "property": "relaxed structure and formation energy", "method": {"name": "r²SCAN", "program": "dft", "known_error": "On oxides and halides in our tests, it missed measured formation enthalpies by 0.07 eV per atom and volumes by 1% on average. Its competing phases and elements may have used any of our builds. Put on one zero, their energies agreed within 0.13 meV per atom in nine of ten, but about one magnetic run in fifty ended in another state."}, "notes": ["The hull is built from a list of measured and predicted phases of these elements, in the same method. Most of those were relaxed by a learned potential and then loosely by DFT, which in a few left the potential's cell as it was.", "In our tests the cohesive energies of 22 transition metals missed by 0.4 eV per atom on average, and a compound carries its elements' errors in proportion.", "The states at the Fermi level are averaged over about 0.1 eV.", "A label such as Cu1 counts that element's sites, in the structure's order.", "r²SCAN binds monovalent Cu in oxides too weakly against divalent Cu and the metal, by about 0.1 eV for each Cu atom in our test against measurement. So it makes Cu₂O unstable against CuO and Cu, though the real one is stable.", "Without a U, r²SCAN can turn an insulating oxide or halide with moments into a metal.", "r²SCAN can give a metal moments that are too large, or that the real one lacks, and can choose the wrong order."], "caution": "Some of these results are doubtful; see the notes after them.", "values": {"formation_energy_eV_per_atom": -1.665, "energy_above_hull_meV_per_atom": 73, "cohesive_energy_eV_per_atom": 4.65, "band_gap_eV": 0.0, "states_at_fermi_level_per_eV_per_atom": 0.29, "unenhanced_sommerfeld_coefficient_mJ_per_K2_per_mol_of_atoms": 0.68, "density_g_per_cm3": 4.06, "volume_Å3_per_atom": 13.52, "magnetic_order": "ferromagnetic", "kind_of_order_is_decided_in_this_method": false, "net_moment_μB_per_formula_unit": 2.0, "dimensions_of_bonding": 3, "is_polar": true, "nearest_neighbours_Å": {"As–O": 1.67, "Al–O": 1.73, "Ga–O": 1.79, "Cu–O": 1.88, "Mg–O": 2.02}, "neighbours": {"Cu1": "3 O (1 at 1.88, 1 at 1.92 and 1 at 2.24 Å, the nearest two 161° apart) [CuO₃, with angles of 88, 107 and 161°; 1 more O at 2.80 Å]", "Cu2": "5 O at 1.96 to 2.23 Å", "Cu3": "5 O (4 at 2.00 to 2.05 and 1 at 2.52 Å)", "Cu4": "5 O (3 at 1.93 to 2.05 and 2 at 2.36 to 2.50 Å)", "Mg": "5 O at 2.02 to 2.13 Å", "Ga1 and Ga2": "4 O at 1.79 to 1.91 Å [GaO₄, with angles of 91 to 126°]", "Al1 and Al2": "4 O at 1.73 to 1.78 Å [AlO₄ tetrahedron, angles 94 to 118°]", "As1, As2, As3 and As4": "4 O at 1.67 to 1.74 Å [AsO₄ tetrahedron, angles 104 to 115°]", "O1 and O11": "1 Al at 1.73 to 1.74 Å, 1 Ga at 1.82 to 1.83 Å and 1 Cu at 1.93 to 2.01 Å", "O2": "1 Al at 1.77 Å, 1 Ga at 1.79 Å (Al–O–Ga 131°) and 1 Mg at 2.05 Å", "O3, O6, O10, O16 and O17": "1 As at 1.68 to 1.70 Å and 2 Cu at 1.88 to 2.24 Å", "O4, O5, O18 and O19": "1 As at 1.67 to 1.69 Å and 1 Al at 1.75 to 1.78 Å (As–O–Al 132 to 142°)", "O7": "1 As at 1.67 Å and 2 Cu at 1.98 and 2.50 Å", "O8": "1 As at 1.74 Å, 1 Ga at 1.91 Å and 1 Mg at 2.13 Å", "O9, O14 and O15": "1 As at 1.67 to 1.69 Å and 1 Ga at 1.84 to 1.85 Å (As–O–Ga 125 to 133°)", "O12": "1 Al at 1.76 Å, 1 Ga at 1.81 Å (Al–O–Ga 132°), 1 Mg at 2.12 Å and 1 Cu at 2.52 Å", "O13": "1 As at 1.71 Å, 2 Cu at 1.92 and 2.36 Å and 1 Mg at 2.06 Å", "O20": "1 As at 1.70 Å, 1 Cu at 1.98 Å and 1 Mg at 2.02 Å"}, "shortest_distances_of_other_pairs_Å": {"Cu–Mg": 2.75, "Mg–Al": 2.84, "Mg–Ga": 2.95, "Cu–Ga": 3.04, "Cu–Cu": 3.09, "Cu–Al": 3.12, "Ga–Al": 3.18}, "lowest_mixture_of_other_formulas": [{"formula": "AlAsO4", "space_group": "P3_121", "share_of_atoms": 0.303, "formation_energy_eV_per_atom": -2.175, "structure_is_from": "the Materials Project"}, {"formula": "CuGaO2", "space_group": "R-3m", "share_of_atoms": 0.202, "formation_energy_eV_per_atom": -1.509, "structure_is_from": "the Materials Project"}, {"formula": "Cu2Mg3(AsO4)3", "space_group": "C2/c", "share_of_atoms": 0.202, "formation_energy_eV_per_atom": -1.831, "structure_is_from": "the Materials Project"}, {"formula": "Cu2GaAlO2(AsO4)2", "space_group": "P2_1", "share_of_atoms": 0.162, "formation_energy_eV_per_atom": -1.628, "structure_is_from": "the Materials Project"}, {"formula": "Cu3(AsO4)2", "space_group": "P-1", "share_of_atoms": 0.131, "formation_energy_eV_per_atom": -1.077, "structure_is_from": "the Materials Project"}], "energy_above_that_mixture_meV_per_atom": 73}, "structure": {"cell": {"a": 5.666, "b": 7.523, "c": 10.64, "alpha": 91.02, "beta": 88.79, "gamma": 79.83}, "sites": [["Cu", "1a", 0, 0, 0], ["Cu", "1a", 0.2863, -0.0751, 0.5091], ["Cu", "1a", 0.4795, -0.096, 0.7792], ["Cu", "1a", 0.8128, -0.0787, 0.3085], ["Mg", "1a", 0.8138, 0.7002, 0.0652], ["Ga", "1a", 0.4118, 0.533, 0.9765], ["Ga", "1a", 0.8332, 0.2588, 0.4664], ["Al", "1a", 0.3445, 0.2388, 0.3298], ["Al", "1a", 0.9231, 0.5235, 0.8274], ["As", "1a", 0.3084, 0.6631, 0.2669], ["As", "1a", 0.4622, 0.1114, 0.047], ["As", "1a", 0.8109, 0.6728, 0.5516], ["As", "1a", 0.9239, 0.1181, 0.7393], ["O", "1a", 0.1443, 0.1597, 0.4309], ["O", "1a", 0.0985, 0.5941, 0.948], ["O", "1a", 0.1917, 0.0102, 0.6808], ["O", "1a", 0.2996, 0.4756, 0.3467], ["O", "1a", 0.2814, 0.1854, 0.1715], ["O", "1a", 0.3243, -0.0185, 0.9516], ["O", "1a", 0.419, 0.8233, 0.3448], ["O", "1a", 0.5009, 0.6132, 0.1371], ["O", "1a", 0.5341, 0.2882, 0.971], ["O", "1a", 0.5396, 0.7752, 0.6122], ["O", "1a", 0.6448, 0.1579, 0.3588], ["O", "1a", 0.649, 0.6273, 0.8995], ["O", "1a", 0.717, -0.0247, 0.0961], ["O", "1a", 0.7743, 0.5054, 0.4498], ["O", "1a", 0.7368, 0.2095, 0.6271], ["O", "1a", 0.795, -0.0261, 0.8254], ["O", "1a", 0.9472, 0.8211, 0.4749], ["O", "1a", 0.9774, 0.5853, 0.6736], ["O", "1a", 0.9825, 0.2871, 0.8346], ["O", "1a", 1.0295, 0.7319, 0.2099]], "relaxed_in": "r²SCAN", "before_relaxation": {"source": "a calculated one from the Materials Project", "space_group": "P1", "cell": {"a": 5.897, "b": 7.706, "c": 10.401, "alpha": 89.76, "beta": 89.82, "gamma": 79.42}, "sites": [["Cu", "1a", 0, 0, 0], ["Cu", "1a", 0.2156, 0.0569, 0.5295], ["Cu", "1a", 0.4536, 0.0353, 0.8053], ["Cu", "1a", 0.7359, 0.0669, 0.3284], ["Mg", "1a", 0.6843, 0.8489, 0.1075], ["Ga", "1a", 0.3844, 0.6404, 0.9897], ["Ga", "1a", 0.7588, 0.3917, 0.4908], ["Al", "1a", 0.2617, 0.3756, 0.3548], ["Al", "1a", 0.8912, 0.6465, 0.8531], ["As", "1a", 0.2274, 0.7888, 0.2867], ["As", "1a", 0.4064, 0.2396, 0.0731], ["As", "1a", 0.736, 0.7998, 0.567], ["As", "1a", 0.8964, 0.2483, 0.7735], ["O", "1a", 0.0563, 0.2899, 0.4459], ["O", "1a", 0.0945, 0.7353, 0.944], ["O", "1a", 0.1557, 0.1462, 0.7073], ["O", "1a", 0.1929, 0.6093, 0.3751], ["O", "1a", 0.2149, 0.3369, 0.187], ["O", "1a", 0.3052, 0.0821, 0.9834], ["O", "1a", 0.3372, 0.9505, 0.3616], ["O", "1a", 0.433, 0.7193, 0.1641], ["O", "1a", 0.477, 0.3996, 0.9738], ["O", "1a", 0.4813, 0.9106, 0.6351], ["O", "1a", 0.5524, 0.2949, 0.3931], ["O", "1a", 0.6331, 0.7381, 0.9364], ["O", "1a", 0.6527, 0.1144, 0.1411], ["O", "1a", 0.6836, 0.6358, 0.4643], ["O", "1a", 0.6947, 0.3404, 0.6618], ["O", "1a", 0.7772, 0.0929, 0.8593], ["O", "1a", 0.8749, 0.9448, 0.4851], ["O", "1a", 0.9102, 0.7014, 0.6891], ["O", "1a", 0.9539, 0.4133, 0.8731], ["O", "1a", 0.9717, 0.8739, 0.2073]]}}, "notes_on_the_results": {"notes": ["DFT reaches this structure both by itself and after a learned potential has taken the relaxation's first steps. No distortion of lower symmetry was looked for, except any that an order of spins or orbitals brings, so the crystal may be unstable against one.", "The crystal's relaxation moved far from the starting structure.", "Through its 3 to 5 O, each Cu shares edges with 0 to 1 Cu and 0 to 1 Mg, and corners with 2 to 3 Cu (Cu–O–Cu 108 to 137°), 0 to 1 Mg, 0 to 1 Ga, 0 to 1 Al and 3 to 4 As. Through its 5 O, Mg shares edges with 1 Cu, 1 Ga and 1 Al, and corners with 2 Cu, 1 Ga and 3 As. Through its 4 O, Ga1 shares an edge with 1 Mg, and corners with 1 Cu, 1 Mg, 2 Al and 2 As. Through its 4 O, Ga2 shares corners with 2 Cu, 2 Al and 2 As. Through its 4 O, Al1 shares corners with 2 Cu, 2 Ga and 2 As. Through its 4 O, Al2 shares an edge with 1 Mg, and corners with 1 Cu, 2 Ga and 2 As. Through its 4 O, As1 shares corners with 3 Cu, 2 Mg, 1 Ga and 1 Al. Through its 4 O, As2 shares corners with 4 Cu, 1 Mg, 1 Ga and 1 Al. Through their 4 O, As3 and As4 each share corners with 4 Cu, 1 Ga and 1 Al.", "The formation energy is relative to fcc Cu, hcp Mg, α-Ga, fcc Al, black As (not its usual form) and O₂ molecules.", "Another structure of this formula, one from the Materials Project in space group P1 too but with its atoms arranged differently, lies 7 meV per atom above the crystal.", "The magnetic order is undecided, since the lowest states are too close to rank with confidence.", "Any gap is under 0.05 eV. Its Fermi level lies less than 0.1 eV above a gap of about 0.4 eV, with 1 electron between them for every 33 atoms, and about 0.4 eV below a gap of about 0.5 eV, with 2 holes between them for every 33 atoms."]}, "run_times": {"relaxation_and_ground_state": ["The learned potential PET-MAD, first guess at the structure, which DFT may not use (33 atoms): 29 s on 4 vCPUs (AMD EPYC).", "r²SCAN single point, 19 runs: from 19 s (33 atoms, 24 k-points, spin-polarised) to 7.9 min (66 atoms, 120 k-points, spin-polarised) on 16 vCPUs, summing to 36 min.", "r²SCAN relaxation, 2 runs (33 atoms, spin-polarised): 3.1 min (36 k-points, 10 steps) and 6.3 min (100 k-points, 8 steps) on 16 vCPUs (Intel Xeon).", "r²SCAN single point (33 atoms, 72 k-points, spin-polarised, light settings): 4.4 min on 16 vCPUs (Intel Xeon).", "r²SCAN single point with band energies, 2 runs (33 atoms, 240 k-points, spin-polarised): 8.6 min (bands at 29 k-points) and 49 min (bands at 301 k-points) on 16 vCPUs.", "Together these used 29 vCPU-hours."]}}